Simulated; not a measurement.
{"formula": "Na4Ge2Te5", "space_group": "P-1", "property": "spin–orbit splittings at the band edges", "method": {"name": "r²SCAN with spin–orbit coupling", "program": "dft", "known_error": "In our tests on 11 semiconductors with no atom heavier than tellurium, r²SCAN's split-off energies were typically 5% under the measured ones (in Carrier and Wei, arXiv:cond-mat/0403409), while its gaps are usually too narrow, and its spin splittings have had only one test against measurement (Sakano et al., arXiv:1205.3005)."}, "notes": ["The bands, and so the gap, were made self-consistent with spin–orbit coupling, with no atom moved.", "The crystal has an inversion, which with time reversal keeps every level twofold, so no band's spins are split.", "Coordinates of k are in the reciprocal axes of the conventional cell.", "The remaining notes are on the crystal's structure and ground state.", "The gap in r²SCAN+rVV10 is typically 20 to 30% too narrow, by our tests."], "values": {"r²SCAN_gap_without_the_coupling_eV": 1.3, "r²SCAN_gap_with_the_coupling_eV": 1.24, "valence_top_at": "Γ", "conduction_bottom_at": "near k = (−0.06, 0.5, 0.25)", "valence_spin_splitting_meV": 0, "valence_spin_splitting_coefficient_α_eV_Å": 0, "conduction_spin_splitting_meV": 0, "conduction_spin_splitting_coefficient_α_eV_Å": 0}, "structure": {"cell": {"a": 7.854, "b": 9.553, "c": 10.608, "alpha": 68.74, "beta": 70.84, "gamma": 68.13}, "sites": [["Na", "2i", 0.0334, 0.2638, 0.4828], ["Na", "2i", 0.1812, 0.0489, 0.086], ["Na", "2i", 0.2252, 0.5591, 0.076], ["Na", "2i", 0.3745, 0.3652, 0.6912], ["Ge", "2i", 0.3943, 0.7617, 0.6446], ["Ge", "2i", 0.4151, 0.9391, 0.7552], ["Te", "2i", 0.1016, 0.6695, 0.7877], ["Te", "2i", 0.1029, 0.1559, 0.7819], ["Te", "2i", 0.302, 0.9434, 0.4059], ["Te", "2i", 0.3085, 0.4701, 0.3751], ["Te", "2i", 0.4885, 0.234, 0.0167]], "relaxed_in": "r²SCAN+rVV10", "starting_structure": "a measured one from the Crystallography Open Database"}, "ground_state": {"method": "r²SCAN+rVV10", "program": "dft", "energy_above_hull_meV_per_atom": 0, "magnetic_order": "none"}, "notes_on_the_results": {"notes": ["Without the coupling, neither edge is a threefold level that lies clear of the other bands, so no split-off energy is given."]}, "run_times": {"this_property": ["r²SCAN single point (22 atoms, 18 k-points): 22 s on 4 vCPUs (AMD EPYC).", "r²SCAN single point (22 atoms, 60 k-points): 18 s on 16 vCPUs (AMD EPYC).", "r²SCAN single point with band energies, 3 runs (22 atoms, 18 k-points): from 17 s (bands at 30 k-points) to 35 s (bands at 95 k-points) on 16 vCPUs (AMD EPYC), summing to 75 s.", "r²SCAN+SOC single point with band energies (22 atoms, 18 k-points, with a search for the band edges over many further k-points): 38 s on 16 vCPUs (AMD EPYC).", "Together these used 36 vCPU-minutes."]}}